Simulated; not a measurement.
{"formula": "Cu2ZnSnSe4", "space_group": "I-4", "property": "electronic permittivity and Born charges", "method": {"name": "HSE06 perturbation theory, with the ions held, on the structure from r²SCAN", "program": "dft", "known_error": "In our tests of HSE06 on 19 crystals without moments, the electronic permittivity was typically 2% from the measured one, and at worst 35% too low."}, "notes": ["The structure's stability wasn't tested in HSE06.", "The remaining notes are on the crystal's structure and ground state.", "r²SCAN puts Cu's and Ag's filled d levels too high, so such a compound's gap is typically 0.6 to 1.1 eV too narrow, and can close."], "caution": "Some of these results are doubtful; see the notes after them.", "structure": {"cell": {"a": 5.7, "c": 11.378}, "sites": [["Cu", "2a", 0, 0, 0], ["Cu", "2c", 0, 0.5, 0.25], ["Zn", "2b", 0, 0, 0.5], ["Sn", "2d", 0, 0.5, 0.75], ["Se", "8g", 0.2333, 0.259, 0.1201]], "relaxed_in": "r²SCAN", "starting_structure": "a calculated one from the Materials Project"}, "values": {"electronic_permittivity": null, "refractive_index": null, "principal_refractive_indices": null, "birefringence": null, "reflectance_below_the_gap": null, "electronic_polarisability_Å3_per_formula_unit": null, "electronic_permittivity_tensor": null, "born_charges_e": null}, "ground_state": {"method": "r²SCAN", "program": "dft", "energy_above_hull_meV_per_atom": 6, "magnetic_order": "none"}, "notes_on_the_results": {"notes": ["The numbers that follow are only as calculated, and are too unsure to count as results. The response to a field didn't converge with the k-points of our usual mesh, and no finer one was run.", "Electronic permittivity ε∞, with the ions held: 8.37 in the plane of a and b and 8.27 along c, with a mean of 8.33. Well below the gap and above the vibrations, the mean gives a refractive index of 2.887, and the birefringence is 0.017, with the lower index for a field along c.", "Born charges in e, as means over directions: Cu1 +0.96, Cu2 +0.99, Zn +2.13, Sn +2.95, Se −1.76 (principal values −2.35, −1.61 and −1.31).", "Where the gap without exact exchange is narrow or closed, as it is here, HSE06's electronic permittivity can be far off.", "Spin–orbit coupling closes the gap in r²SCAN, so these values, which leave it out, may be far off."]}, "run_times": {"this_property": ["HSE06 single point (8 atoms, 4×4×4 k-mesh): 35 s on 16 vCPUs (AMD EPYC).", "HSE06 DFPT permittivity and Born charges with their ground state (8 atoms, 4×4×4 k-mesh): 7.2 min on 16 vCPUs (AMD EPYC).", "Together these used 2.1 vCPU-hours."]}}